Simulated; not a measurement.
{"material": "amorphous SiO₂/largely crystalline HfO₂ with an oxide layer of 75% Ti and 25% In", "family": "dipole layers between amorphous silica and largely crystalline hafnia", "design": {"dopant": "In", "codopant": "Ti", "share": 75}, "added_cations_1e14_per_cm2": {"In": 1.81, "Ti": 5.44}, "method": "Learned potentials made this structure. NEP89 quenched the two films, and PET-MAD relaxed them, and then, with every mass set to 25 u, melted the middle of the stack at 5000 K, held it at 3200 K for 4.5 ps, cooled it to 1400 K in 9 ps and then to 100 K, and relaxed it. r²SCAN at 500 eV (PAW, Γ point, dipole correction) then relaxed it for up to 12 steps, towards 0.12 eV/Å. Atoms tagged 0 stayed where the potentials put them, and those tagged 2 moved as one body. The undoped stacks' and crystalline oxides' values were calculated beforehand in the DFT code, with the same PAW files. A threshold shift is the vacuum step of a blank, which is the same stack with a layer of HfO₂, less this stack's.", "check_against_measurements": "This method missed its check: for six elements, differences between mean shifts were 0.32 V off, where 0.25 was allowed and predicting no change gives 0.44. That supports a large change's direction, and not its size. The other quantities are unchecked. No measured shift was compared for In. Measured with Ti alone, in other stacks: about +0.25 V for 1 nm of its oxide (Maeng et al., Applied Physics Letters 96, 082905, 2010).", "limits": "There is no silicon channel, gate metal or fixed charge, and the layer was put at the interface by hand. The potentials have no explicit long-range electrostatics. PET-MAD's energies favour large dipoles more than r²SCAN's do, so it probably exaggerates differences between layers. The slab's free faces can set its gap. The melt's height is fixed by an assumed volume for each oxide, which the added thickness mostly repeats.", "note": "This is one small glass. Its step scatters from glass to glass by 0.6 to 1.2 V, depending on the layer, so only the mean of many is a prediction. A state's shares are as the DFT code divides it among the atoms, and another division would give other shares.", "zero_of_the_shifts": "The blank only adds HfO₂ to HfO₂, which should shift nothing, yet its vacuum step lies 0.26 ± 0.05 V from that of the stack with no layer, for an unknown cause. So the zero of these shifts is unsure by about that much, and those from the blank were mostly more negative than the measured ones. This layer's mean shift is negative from the blank and positive from the stack with no layer, so the calculation doesn't show which way it moves a threshold.", "threshold_shift_of_all_cells_V": {"mean": -0.133, "standard_error": 0.06, "cells": 127, "mean_from_the_stack_with_no_layer": 0.128}, "r2SCAN": {"vacuum_step_hafnia_less_silica_eV": -1.087, "slab_gap_eV": 3.118, "highest_filled_state_shares": {"O": 0.95, "Si": 0.0, "Hf": 0.05, "In": 0.0, "Ti": 0.0}, "lowest_empty_state_shares": {"O": 0.19, "Si": 0.0, "Hf": 0.03, "In": 0.01, "Ti": 0.77}, "threshold_shift_V": -0.309, "largest_force_left_eV_per_angstrom": 0.039, "dopants": {"In": {"effective_coordination_number": 5.13, "oxygen_bond_angstrom": 2.108, "share_of_its_oxygens_on_Si": 0.09, "share_of_its_oxygens_on_Hf": 0.73}, "Ti": {"effective_coordination_number": 4.36, "oxygen_bond_angstrom": 1.866, "share_of_its_oxygens_on_Si": 0.27, "share_of_its_oxygens_on_Hf": 0.59}}, "Si_O_Si_bridges": 43, "oxygens_on_one_Si": 10, "O_O_bonds": 0}, "structure_from_the_learned_potentials": {"cell_angstrom": [10.5, 10.5, 29.0], "elements": "O O Si O Si O O O O O Si Si O O O O O O O Si O O Si O O O O O Si O O O O Si O Si O Si O O Si O O O Si O O O Si O Si Si Si Si Si O O O O O O O O O Si Si Si Si O Si O Si O O O Hf O O O O O O O Hf Hf O O O O O Hf Hf O O O O O O Hf Hf O O Hf O Hf O O Hf Hf O Hf Hf O O Hf O Hf O O Hf O O O O O O Hf O Hf O O Hf O O O Hf O Hf Hf O O Hf Hf O O In Ti O Ti O In O Ti Ti O O O O Ti O O O O O O O Ti", "tags": "11101100100001111100010011001010101110101001101101000000001100000111111121221212111222211121221111211111122112211222122221212222112211121122211211111111111111111111111", "positions_angstrom": [[2.689, 3.434, 11.903], [10.295, 4.645, 9.611], [1.279, 0.659, 9.29], [2.556, 7.418, 8.728], [7.038, 2.825, 11.202], [6.066, 1.503, 11.305], [2.048, 0.667, 7.901], [3.734, 3.728, 5.967], [1.28, 9.63, 9.825], [0.396, 8.59, 7.683], [4.088, 7.032, 8.378], [5.14, 9.681, 6.849], [4.251, 5.845, 7.29], [0.287, 2.468, 12.021], [4.215, 10.301, 11.816], [10.339, 5.032, 14.89], [0.224, 7.255, 9.944], [1.178, 5.592, 11.707], [7.866, 5.01, 7.578], [4.957, 4.532, 6.652], [5.914, 10.472, 8.05], [8.314, 10.437, 9.212], [1.022, 4.642, 8.541], [4.654, 8.32, 7.588], [8.482, 2.055, 10.856], [6.252, 9.384, 10.306], [7.579, 8.41, 7.879], [7.849, 2.363, 8.318], [7.179, 1.893, 18.325], [9.134, 9.117, 5.807], [5.315, 10.051, 17.751], [1.551, 3.405, 7.629], [6.858, 3.924, 9.998], [1.189, 8.236, 9.032], [3.559, 9.526, 14.317], [10.387, 5.87, 10.74], [4.353, 7.75, 12.402], [7.139, 3.821, 8.398], [3.972, 5.42, 11.519], [9.204, 5.132, 5.435], [2.532, 4.86, 11.166], [6.347, 9.361, 5.773], [3.873, 10.435, 6.176], [2.33, 4.838, 9.53], [5.839, 10.351, 11.58], [7.524, 7.031, 5.692], [6.473, 6.336, 11.793], [10.359, 1.422, 9.101], [2.306, 0.413, 6.317], [2.146, 1.444, 10.383], [7.704, 5.474, 6.03], [7.001, 9.549, 8.873], [0.225, 5.644, 5.823], [2.143, 3.384, 6.087], [7.676, 8.526, 6.254], [5.615, 3.677, 7.869], [6.231, 4.824, 5.623], [2.024, 1.841, 5.584], [4.939, 6.923, 9.739], [7.632, 1.664, 13.572], [0.423, 7.21, 5.367], [0.58, 5.734, 7.417], [1.295, 9.807, 5.652], [1.266, 4.502, 5.258], [0.193, 8.676, 6.092], [4.959, 6.678, 11.361], [7.681, 5.482, 12.444], [8.772, 1.461, 9.329], [9.013, 5.832, 11.553], [3.021, 10.052, 12.871], [2.348, 1.107, 13.031], [1.815, 2.114, 11.798], [9.279, 6.907, 21.907], [3.668, 7.898, 16.412], [7.529, 9.659, 23.68], [5.782, 8.37, 23.301], [2.862, 2.778, 18.446], [2.283, 4.387, 21.717], [7.306, 3.879, 12.406], [4.033, 1.977, 23.739], [9.348, 5.59, 17.992], [7.757, 5.709, 20.016], [3.769, 5.589, 19.895], [9.285, 3.128, 23.305], [0.531, 0.543, 22.206], [5.787, 4.378, 21.72], [0.535, 1.977, 23.734], [4.123, 10.494, 20.158], [0.48, 2.156, 16.744], [7.858, 1.617, 16.826], [9.28, 8.371, 23.299], [9.21, 9.871, 19.54], [4.026, 9.661, 23.675], [7.53, 7.219, 23.727], [3.428, 1.323, 15.941], [2.79, 6.334, 14.278], [2.355, 10.41, 17.816], [4.62, 5.029, 17.062], [7.531, 5.788, 22.201], [7.785, 7.033, 18.496], [5.692, 2.666, 15.37], [0.493, 3.079, 19.568], [3.918, 9.962, 16.417], [0.574, 0.207, 20.076], [0.58, 6.817, 18.18], [4.028, 7.221, 23.727], [4.031, 4.416, 23.672], [2.232, 4.342, 19.565], [1.203, 1.523, 18.409], [0.526, 9.662, 23.671], [4.029, 5.79, 22.201], [7.178, 8.787, 14.483], [5.683, 7.522, 18.673], [7.535, 1.975, 23.742], [4.032, 0.543, 22.213], [0.533, 4.418, 23.668], [5.786, 9.498, 19.509], [5.785, 9.629, 21.722], [2.282, 6.909, 21.903], [5.785, 3.125, 23.307], [2.284, 1.657, 21.918], [7.607, 8.607, 19.793], [5.781, 6.903, 21.91], [2.302, 7.67, 18.842], [2.278, 9.633, 21.717], [9.283, 4.382, 21.717], [2.284, 3.129, 23.303], [5.784, 1.654, 21.925], [1.646, 5.398, 15.536], [8.15, 2.916, 19.065], [9.282, 1.658, 21.921], [7.532, 0.54, 22.214], [0.58, 5.638, 20.024], [9.698, 8.131, 18.766], [5.739, 7.454, 14.719], [2.28, 8.373, 23.296], [9.88, 0.229, 17.872], [4.312, 3.078, 16.777], [0.53, 5.792, 22.195], [7.536, 4.415, 23.675], [9.275, 9.632, 21.72], [9.306, 4.357, 19.601], [4.015, 6.591, 18.024], [0.531, 7.222, 23.723], [8.454, 10.217, 15.276], [1.676, 1.919, 15.0], [9.23, 6.49, 15.214], [1.99, 5.352, 17.686], [4.034, 7.62, 14.282], [9.766, 10.398, 12.63], [2.393, 9.483, 19.662], [5.676, 2.354, 18.123], [0.176, 9.304, 13.717], [9.341, 1.63, 12.89], [1.713, 9.098, 12.674], [0.655, 10.257, 15.187], [7.941, 5.907, 13.972], [0.463, 7.077, 16.222], [9.653, 0.755, 16.112], [7.997, 7.309, 16.418], [5.897, 10.242, 15.276], [9.376, 8.014, 14.077], [10.068, 1.945, 14.508], [7.357, 0.549, 19.42], [2.642, 3.69, 15.452], [6.689, 9.654, 12.771], [6.822, 1.343, 15.168]]}, "structure_after_r2SCAN": {"cell_angstrom": [10.5, 10.5, 29.0], "elements": "O O Si O Si O O O O O Si Si O O O O O O O Si O O Si O O O O O Si O O O O Si O Si O Si O O Si O O O Si O O O Si O Si Si Si Si Si O O O O O O O O O Si Si Si Si O Si O Si O O O Hf O O O O O O O Hf Hf O O O O O Hf Hf O O O O O O Hf Hf O O Hf O Hf O O Hf Hf O Hf Hf O O Hf O Hf O O Hf O O O O O O Hf O Hf O O Hf O O O Hf O Hf Hf O O Hf Hf O O In Ti O Ti O In O Ti Ti O O O O Ti O O O O O O O Ti", "tags": "11101100100001111100010011001010101110101001101101000000001100000111111121221212111222211121221111211111122112211222122221212222112211121122211211111111111111111111111", "positions_angstrom": [[2.836, 3.472, 11.814], [10.311, 4.637, 9.62], [1.286, 0.652, 9.289], [2.556, 7.418, 8.728], [7.13, 2.87, 11.202], [6.166, 1.545, 11.27], [2.048, 0.667, 7.901], [3.734, 3.728, 5.967], [1.28, 9.628, 9.83], [0.396, 8.59, 7.683], [4.088, 7.032, 8.378], [5.14, 9.681, 6.849], [4.251, 5.845, 7.29], [0.406, 2.63, 11.964], [4.308, 10.405, 11.794], [10.586, 5.183, 14.847], [0.238, 7.255, 9.936], [1.214, 5.593, 11.696], [7.866, 5.01, 7.578], [4.957, 4.532, 6.652], [5.914, 10.472, 8.05], [8.305, 10.453, 9.221], [1.022, 4.642, 8.541], [4.654, 8.32, 7.588], [8.571, 2.11, 10.837], [6.268, 9.383, 10.307], [7.579, 8.41, 7.879], [7.849, 2.363, 8.318], [7.468, 2.11, 18.282], [9.134, 9.117, 5.807], [5.558, 10.214, 17.706], [1.551, 3.405, 7.629], [6.899, 3.955, 9.998], [1.189, 8.236, 9.032], [3.756, 9.673, 14.291], [10.422, 5.875, 10.732], [4.506, 7.885, 12.37], [7.139, 3.821, 8.398], [3.971, 5.558, 11.528], [9.204, 5.132, 5.435], [2.585, 4.915, 11.132], [6.347, 9.361, 5.773], [3.873, 10.435, 6.176], [2.349, 4.868, 9.504], [5.93, 10.405, 11.557], [7.524, 7.031, 5.692], [6.518, 6.349, 11.814], [10.371, 1.411, 9.075], [2.306, 0.413, 6.317], [2.172, 1.44, 10.363], [7.704, 5.474, 6.03], [7.001, 9.549, 8.873], [0.225, 5.644, 5.823], [2.143, 3.384, 6.087], [7.676, 8.526, 6.254], [5.615, 3.677, 7.869], [6.231, 4.824, 5.623], [2.024, 1.841, 5.584], [4.988, 6.938, 9.716], [7.785, 1.74, 13.505], [0.423, 7.21, 5.367], [0.58, 5.734, 7.417], [1.295, 9.807, 5.652], [1.266, 4.502, 5.258], [0.193, 8.676, 6.092], [5.026, 6.753, 11.348], [7.755, 5.533, 12.455], [8.787, 1.47, 9.321], [9.052, 5.895, 11.536], [3.139, 10.157, 12.867], [2.449, 1.208, 13.001], [1.912, 2.184, 11.748], [9.63, 7.116, 21.862], [3.958, 8.071, 16.353], [7.88, 9.869, 23.636], [6.133, 8.58, 23.256], [3.153, 2.977, 18.393], [2.635, 4.596, 21.673], [7.407, 3.929, 12.401], [4.384, 2.186, 23.695], [9.683, 5.789, 17.964], [8.103, 5.92, 19.988], [4.098, 5.79, 19.832], [9.637, 3.337, 23.26], [0.882, 0.752, 22.162], [6.138, 4.588, 21.676], [0.886, 2.186, 23.689], [4.458, 10.707, 20.112], [0.755, 2.352, 16.694], [8.117, 1.798, 16.777], [9.631, 8.581, 23.255], [9.532, 10.074, 19.507], [4.378, 9.87, 23.63], [7.882, 7.428, 23.683], [3.699, 1.511, 15.86], [3.033, 6.475, 14.238], [2.636, 10.614, 17.77], [4.904, 5.214, 17.004], [7.882, 5.997, 22.156], [8.111, 7.237, 18.475], [5.954, 2.877, 15.308], [0.812, 3.286, 19.529], [4.158, 10.146, 16.377], [0.911, 0.414, 20.033], [0.892, 7.032, 18.115], [4.379, 7.43, 23.682], [4.382, 4.626, 23.628], [2.553, 4.558, 19.519], [1.49, 1.734, 18.363], [0.878, 9.871, 23.627], [4.381, 5.999, 22.156], [7.399, 8.966, 14.445], [6.02, 7.711, 18.625], [7.886, 2.184, 23.697], [4.383, 0.752, 22.168], [0.884, 4.627, 23.624], [6.112, 9.716, 19.456], [6.136, 9.839, 21.678], [2.633, 7.119, 21.858], [6.137, 3.334, 23.263], [2.635, 1.866, 21.874], [7.934, 8.827, 19.748], [6.132, 7.112, 21.866], [2.63, 7.875, 18.775], [2.63, 9.842, 21.672], [9.634, 4.591, 21.673], [2.635, 3.338, 23.258], [6.135, 1.863, 21.881], [1.885, 5.576, 15.507], [8.444, 3.152, 18.992], [9.633, 1.867, 21.876], [7.884, 0.749, 22.169], [0.913, 5.854, 19.975], [10.034, 8.354, 18.716], [5.995, 7.61, 14.649], [2.631, 8.582, 23.252], [10.147, 0.477, 17.855], [4.58, 3.267, 16.727], [0.881, 6.001, 22.151], [7.887, 4.625, 23.631], [9.626, 9.842, 21.676], [9.636, 4.559, 19.562], [4.347, 6.786, 17.975], [0.883, 7.431, 23.678], [8.725, 10.367, 15.242], [1.921, 2.111, 14.953], [9.422, 6.59, 15.155], [2.291, 5.552, 17.636], [4.267, 7.769, 14.262], [9.981, 10.56, 12.643], [2.73, 9.689, 19.614], [5.957, 2.545, 18.074], [0.323, 9.448, 13.771], [9.506, 1.778, 12.878], [1.842, 9.188, 12.722], [0.893, 10.431, 15.191], [8.112, 5.939, 13.974], [0.716, 7.258, 16.152], [9.896, 0.958, 16.082], [8.255, 7.439, 16.398], [6.13, 10.421, 15.247], [9.504, 8.132, 14.033], [10.257, 2.129, 14.485], [7.659, 0.764, 19.346], [2.896, 3.876, 15.423], [6.838, 9.76, 12.73], [7.043, 1.524, 15.144]]}, "run_times": ["melt and quench of 2 cells with the learned potential PET-MAD, 64 runs (167 atoms): 2,274 to 6,223 s each on 4 vCPUs (AMD EPYC, Intel Xeon).", "r²SCAN relaxation, 128 runs (167 atoms): 106 to 886 s each on 16 vCPUs (AMD EPYC, Intel Xeon).", "HSE06 single point, 4 runs (167 atoms): 436 to 831 s each on 16 vCPUs (AMD EPYC, Intel Xeon)."]}